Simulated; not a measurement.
{"formula": "K2SnCl4F2", "space_group": "C2/m", "property": "electric field gradients and quadrupole couplings", "method": {"name": "r²SCAN+rVV10", "program": "dft", "known_error": "In our tests on 74 crystals, 83 quadrupole couplings of various elements lay typically 10% from the measured ones, and within 25% four times in five, though small ones can be far off."}, "notes": ["The gradients are for atoms at rest. Vzz is the tensor's principal value of largest size. A coupling is the size of eQVzz/h, for the isotope's tabulated quadrupole moment Q (Stone, IAEA, INDC(NDS)-0833, 2021). A site's number counts its element's sites in the structure's order.", "Spin–orbit coupling is left out, which can move the gradients at and beside Sn. In our tests it moved some heavy elements' by next to nothing, and Bi's in Bi₂Se₃ by over half.", "The remaining notes are on the crystal's structure and ground state.", "The gap of a halide in r²SCAN+rVV10 is typically 25 to 35% too narrow, by our tests."], "caution": "The crystal's structure or ground state is in some doubt; see the notes after the results.", "values": {"sites": {"K": {"Vzz_1e21_V_per_m2": 0.86, "asymmetry": 0.37, "isotope": "39K", "quadrupole_coupling_size_MHz": 1.25, "highest_NQR_line_MHz": 0.638}, "Sn": {"Vzz_1e21_V_per_m2": -3.53, "asymmetry": 0.16}, "Cl1": {"Vzz_1e21_V_per_m2": 14.4, "asymmetry": 0.06, "Vzz_axis": "along b (towards a neighbouring Sn)", "isotope": "35Cl", "quadrupole_coupling_size_MHz": 28.4, "highest_NQR_line_MHz": 14.2}, "Cl2": {"Vzz_1e21_V_per_m2": 15.3, "asymmetry": 0.08, "Vzz_axis": "towards a neighbouring Sn", "isotope": "35Cl", "quadrupole_coupling_size_MHz": 30.3, "highest_NQR_line_MHz": 15.1}, "F": {"Vzz_1e21_V_per_m2": 11.5, "asymmetry": 0.06}}}, "structure": {"cell": {"a": 8.99, "b": 9.713, "c": 6.525, "beta": 131.46}, "sites": [["K", "4g", 0, 0.2096, 0], ["Sn", "2c", 0, 0, 0.5], ["Cl", "4h", 0, 0.2507, 0.5], ["Cl", "4i", 0.2971, 0, 0.9802], ["F", "4i", 0.1494, 0, 0.3732]], "relaxed_in": "r²SCAN+rVV10", "starting_structure": "a calculated one, made by putting other elements into a structure from the Materials Project or the Crystallography Open Database and relaxing it with the learned potential PET-OMat"}, "ground_state": {"method": "r²SCAN+rVV10", "program": "dft", "energy_above_hull_meV_per_atom": 16, "magnetic_order": "none"}, "notes_on_the_results": {"notes": ["By Löwdin's projections, Cl1's p orbital along the axis of Vzz holds 1.65 electrons, and the two across it 1.94 each on average; Cl2's p orbital along the axis of Vzz holds 1.64 electrons, and the two across it 1.94 each on average. These counts move charge from anions to cations, so they compare only between sites with like neighbours, and to about 0.03 electron. In our tests such counts followed large changes of a gradient, but not always those of about 10%.", "The remaining notes are on the crystal's structure and ground state.", "The crystal's relaxation moved far from the starting structure."]}, "run_times": {"this_property": ["r²SCAN+rVV10 single point with electric field gradients (9 atoms, 192 k-points): 26 s on 4 vCPUs (Intel Xeon).", "r²SCAN+rVV10 single point (9 atoms, 192 k-points): 37 s on 4 vCPUs (Intel Xeon).", "Together these used 4.2 vCPU-minutes."]}}